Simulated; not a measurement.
{"defect": "Au in place of Si", "passivant": "H", "place": "3.6 Å into the Si from interface 1, Si(001) under SiO₂", "stack": "SiO₂ on Si(001)", "series": ["H beside an impurity on one Si site of Si (at Si102) in a stack of SiO₂ on Si(001), by the impurity"], "model": "The clean cell has 258 atoms and is 12.2 × 12.2 Å in the plane. It repeats 18 Å of Si and 12 Å of amorphous SiO₂, with no vacuum. In the plane the Si has r²SCAN's lattice constant (a = 5.444 Å). The film is one small, fully bonded network of about 2.3 g/cm³, which stands in for the glass. The channel's atoms with one, two and three bonds to O number 2, 6 and 2 at interface 1, and 4, 5 and 2 at interface 2. The cell is one of 48 networks that were annealed by switching bonds under a model of springs, with six H atoms on chosen sorts of site. The learned potential PET-MAD relaxed the lowest, and r²SCAN chose among eight for a low energy, a clean gap, a small field in the channel and a usual density. The cell was aged until 47 anneals and pushes with PET-MAD proposed nothing that r²SCAN put 0.01 eV lower. r²SCAN then relaxed its atoms and its period. A real interface has many local structures, and this is only one.", "method": "Plane-wave PAW DFT in our DFT code, with waves that fade out about a cutoff of 510 eV and end at 561, the one k-point (¼, ¼, ¼) and 0.01 eV of Gaussian smearing. The meta-GGA r²SCAN and the screened hybrid HSE06 each relaxed all the atoms, at a fixed lattice. The learned potential PET-MAD, which knows no charge, relaxed 46 starts of the bare defect and 76 with the passivant, and proposed their forms. Rough neutral single points, and then the relaxed states' orbitals, suggested which charges could be stable with the Fermi level between about -0.3 and 1.4 eV on HSE06's scale below. No charge past ±4 was tried, nor past ±2 in a cell that differs from the clean one only by an O atom or an added H. r²SCAN relaxed the likeliest forms, and any that were built by rule, with the charge +3, +2, +1, 0, −1, −2 or −3 when bare and +2, +1, 0, −1 or −2 with the passivant. In each charge that the bare defect or the passivated one held, it also relaxed any new form among the lowest two that another learned potential found from those forms and 32 or more distortions. For the bare and the passivated defect that search had two rounds, whose starts and forms are counted together, repeats included. The second had more and other distortions, and handed up to twice as many forms to r²SCAN. HSE06 relaxed the lowest of them, and further starts. Each charge's lowest state was then solved again with a free spin and a search for lower electronic states. A charge counts only if it stays at the defect, and its periodic images are removed by this study's own solution of Komsa and Pasquarello's model for layered dielectrics. The single points are only of the charges that HSE06 holds. So small a cell can't show a shallow level. A layer's band edges are calculated apart, in the same functional on a k-mesh, and lined up by the potential at its inner atoms. They are the bulk material's, and lack a thin layer's confinement, though a monolayer's are those of the lone sheet. A crystal's have r²SCAN's shift from spin–orbit coupling, which nothing else has, and a glass's lie in the tails of its bands. No energy has vibrations or temperature.", "known_errors": "Against 10 measured activation energies of H₂'s reaction with dangling bonds and of the H's loss, with zero-point terms, HSE06 was 0.35 eV off on average (16% of their size). That missed our marks, but beat predicting no change between like cases. The others' mean misses were: HISS 0.36 eV (17%), r²SCAN 0.39 eV (18%). At the Si and Ge of a channel, its barriers counted from H₂ in the gas were on average 0.33 eV too low (21%), and its energies to free an H atom 0.48 eV too high (18%). Some of the measured barriers count from H₂ dissolved in the oxide, which could move that first error by 0.1 eV (6%) either way. Those are all in Si, SiGe, SiC or SiO₂, and no other material's, passivant's or step's energy was checked. r²SCAN's anharmonic X–H stretches were on average 2.6% from 12 measured ones, some of them on free surfaces. That failed our check, as it did no better between like cases than predicting no change. Against 10 measured levels of dangling bonds at Si and SiC under SiO₂, HSE06 was 0.58 eV off on average (28% of the gap). That failed our check, as it did no better between like cases than predicting no change. On Si its +1/0 levels were on average 0.31 eV too low (28%), and its 0/−1 levels 0.13 eV too high (12%). On SiC those of a C adatom over a second-layer C, which may not be the measured centre, were 2.01 eV too high (62%). Against 46 measured levels of main-group defects in bulk crystals, placed in the middle of such stacks' channels, HSE06 gave a value for 43, and was 0.13 eV off on average (7% of the gap). That missed our marks, but beat predicting no change between like cases. Against 24 measured levels of transition metals placed likewise, HSE06 was 0.18 eV off on average (13% of the gap). That passed our check. Against 9 measured levels in insulators, which are less surely assigned, HSE06 gave a value for 7, and was 0.54 eV off on average (8% of the insulator's calculated gap), mostly too low. That missed our marks, but beat predicting no change between like cases. Against 36 measured valence offsets at insulators, HSE06 was 0.73 eV off on average (36% of their size), mostly too low. That missed our marks, but beat predicting no change between like cases. HSE06's isotropic hyperfine couplings were a median of 22% from 9 measured ones. That missed our marks, but beat predicting no change between like cases. This stack's HSE06 barrier for holes from Si into amorphous SiO₂, as a mean over its interfaces, is 0.74 eV (17%) under the median of 4 laboratories' measurements. This stack's HSE06 barrier for electrons from the valence edge of Si into amorphous SiO₂, as a mean over its interfaces, is 0.49 eV (12%) under the median of 2 laboratories' measurements. A 4×4 k-mesh moved r²SCAN's formation energies of seven defects by up to 0.03 eV (about 1%) in a stack on Si that is 12 Å wide, and a Si vacancy's by 0.18 eV (about 5%) in one of 11 Å. The search for forms had one round unless the method says two, and it can miss a lower one, above all in a glass. After one round, a harder search put some charge over 0.1 eV lower in r²SCAN in 18 of 70 random defects, by 0.55 eV on average (19% of those formation energies) and up to 1.3. After two, a third round did so in 8 of 50 others, by 0.47 eV on average (23% of those formation energies) and up to 1.0. A state with fewer than two unpaired electrons had our DFT code's light search for lower electronic states, and its standard one lowered none of 180 such states. In 139 defects, VASP's r²SCAN levels on the same structures differed by 0.02 eV on average (0.8% of the first layer's HSE06 gap). In 73 cases drawn at random, a wider search from another seed found a passivated form over 0.1 eV lower in r²SCAN for 21, by up to 3.44 eV (74% of its binding energy). In 69 cases, VASP's r²SCAN binding energy on the same structures differed by 0.03 eV on average (0.5%).", "notes": ["The lone interstitial: In HSE06's charge +1 it brings the new bonds Si79–H259 and Si81–H259. In HSE06's charge −1 it brings the new bond Si79–H259.", "At a level outside the gap of Si, one of the two charges would in time give its carrier to those bands. It stays at the defect here, since this thin cell's gap is wider or its own atoms hold it.", "The interstitial H that some binding energies count from isn't at the named place in every charge. In HSE06 its charge −1 lies 8.9 Å into the Si."], "conventions": "Edges, levels and orbitals count from each functional's own valence edge of Si, where that layer comes nearest to the bare defect, though a lone interstitial inside that layer counts from the edge at its own place. A built-in field makes that edge vary with depth, which moves any energy that changes the charge. A binding energy is what it takes to remove the passivant, and a reaction energy is negative where passivation gives energy off. An energy at an edge or at mid-gap has the Fermi level there in Si, and each defect in its lowest held charge. Atoms keep their numbers in the clean stack, added ones follow those, and z runs across the layers. Each near atom is at its periodic image nearest the defect, so a bond may cross the cell's edge. An IAO charge is an atom's charge in our DFT code's intrinsic atomic orbitals.", "band_edges_eV": {"HSE06": {"Si": {"valence": 0.0, "conduction": 1.13}, "amorphous SiO₂": {"valence": -3.61, "conduction": 3.86}}, "HISS": {"Si": {"valence": 0.0, "conduction": 1.41}, "amorphous SiO₂": {"valence": -4.11, "conduction": 4.44}}, "TASK": {"Si": {"valence": 0.0, "conduction": 1.0}, "amorphous SiO₂": {"valence": -3.4, "conduction": 5.09}}, "r²SCAN": {"Si": {"valence": 0.0, "conduction": 0.76}, "amorphous SiO₂": {"valence": -3.02, "conduction": 3.34}}, "G₀W₀ from HSE06, in the bulk crystal, on HSE06's scale, with no like correction to the defect's levels": {"known_error": "G₀W₀'s edges aren't shown to be better than the hybrids'. It has no vertex terms or vibrations, its gap of Si is 1.41 eV, or 26% over the 1.12 measured at room temperature, and a start from r²SCAN made seven crystals' gaps 6 to 15% narrower.", "Si": {"valence": -0.55, "conduction": 0.86}}}, "binding_energy_eV": {"against a free H atom": {"with both in charge +1": {"HSE06": 2.32, "HISS": 2.42, "r²SCAN": 2.35}, "with both in charge 0": {"HSE06": 2.49, "HISS": 2.56, "r²SCAN": 2.49}, "with both in charge −1": {"HSE06": 2.12, "HISS": 2.24, "r²SCAN": 2.15}, "with both in charge −2": {"HSE06": 2.21, "HISS": 2.27, "r²SCAN": 2.21}, "at the valence edge": {"HSE06": 2.43, "HISS": 2.42, "r²SCAN": 2.49}, "at mid-gap": {"HSE06": 2.4, "HISS": 2.53, "r²SCAN": 2.41}, "at the conduction edge": {"HSE06": 2.12, "HISS": 2.24, "r²SCAN": 2.15}}, "against interstitial H, as found at one place 7.1 Å into the Si": {"at the valence edge, where HSE06 gives that the charge +1": {"HSE06": 1.02, "r²SCAN": 1.2}, "at mid-gap, where HSE06 gives that the charge +1": {"HSE06": 1.55, "r²SCAN": 1.5}, "at the conduction edge, where HSE06 gives that the charge −1": {"HSE06": 1.18, "r²SCAN": 1.26}}}, "reaction_energy_at_mid-gap_eV": {"exchanging atoms with H₂ molecules": {"HSE06": -0.13, "HISS": -0.26, "r²SCAN": -0.07}}, "effect on the gap of Si": {"bare, it has a deep level in the gap; with the passivant, it has a deep level in the gap": ["HSE06", "HISS", "TASK", "r²SCAN"]}, "lowest_held_charges_as_the_Fermi_level_rises_through_that_gap": {"bare": {"HSE06": ["+1", "0", "−1"], "HISS": ["+1", "0", "−1"], "TASK": ["0", "−1"], "r²SCAN": ["0", "−1"]}, "passivated": {"HSE06": ["0", "−1"], "HISS": ["+1", "0", "−1"], "TASK": ["0", "−1"], "r²SCAN": ["0", "−1"]}}, "charge_transition_levels_eV": {"bare": {"+1/0": {"HSE06": 0.06, "HISS": 0.16, "TASK": -0.14, "r²SCAN": -0.08}, "0/−1": {"HSE06": 0.47, "HISS": 0.67, "TASK": 0.28, "r²SCAN": 0.3}, "−1/−2": {"HSE06": 1.38, "HISS": 1.59, "TASK": 1.29, "r²SCAN": 1.14}}, "passivated": {"+1/0": {"HSE06": -0.1, "HISS": 0.01, "TASK": -0.34, "r²SCAN": -0.21}, "0/−1": {"HSE06": 0.84, "HISS": 0.99, "TASK": 0.72, "r²SCAN": 0.64}, "−1/−2": {"HSE06": 1.29, "HISS": 1.55, "TASK": 1.24, "r²SCAN": 1.08}}}, "agreement_of_the_functionals": {"spread_of_the_binding_energy_at_mid-gap": "0.13 eV, or 5% of HSE06's binding energy", "all_give_the_reaction_with_the_elements_one_sign": true}, "bare_at_mid-gap_in_HSE06": [{"charge": "−1", "net_spin_moment_mu_B": 0, "atoms": [{"atom": "Au259", "bonds_angstrom": {"Si91": 2.397, "Si94": 2.398, "Si111": 2.411, "Si114": 2.422}, "bond_angles_degrees": [96.1, 102.9, 105.8, 112.8, 116.3, 122.4], "iao_charge": 0.64}], "new_bonds_angstrom": {"Si91–Au259": 2.4, "Si94–Au259": 2.4, "Si111–Au259": 2.41, "Si114–Au259": 2.42}, "largest_move_of_a_host_atom_angstrom": {"within 5 Å": 0.21, "beyond": 0.38}, "localised_orbitals": [{"eV": 0.34, "spin": "both", "filling": 1.0, "share_on_the_near_atoms": 0.65, "largest_shares": {"Si111": 0.17, "Au259": 0.15, "Si94": 0.09, "Si114": 0.03}}, {"eV": 1.45, "spin": "both", "filling": 0.0, "share_on_the_near_atoms": 0.65, "largest_shares": {"Au259": 0.17, "Si91": 0.1, "Si94": 0.1, "Si111": 0.05}}], "included_correction_for_periodic_images_eV": 0.08}], "passivated_in_HSE06": [{"charge": "+1", "net_spin_moment_mu_B": 1, "atoms": [{"atom": "Au259", "bonds_angstrom": {"H260": 1.833, "Si94": 2.38, "Si91": 2.488, "Si114": 2.503}, "bond_angles_degrees": [90.1, 90.9, 101.5, 106.6, 113.9, 152.4], "iao_charge": 0.6}, {"atom": "H260", "bonds_angstrom": {"Si111": 1.58, "Au259": 1.833}, "bond_angles_degrees": [104.5], "iao_charge": -0.13}], "new_bonds_angstrom": {"Si91–Au259": 2.49, "Si94–Au259": 2.38, "Si111–H260": 1.58, "Si114–Au259": 2.5, "Au259–H260": 1.83}, "largest_move_of_a_host_atom_angstrom": {"within 5 Å": 0.41, "beyond": 0.28}, "hirshfeld_spins": {"Si114": 0.23, "Au259": 0.19, "Si91": 0.1, "Si90": 0.04}, "hyperfine_couplings_MHz": [{"atom": "Si114", "isotope": "Si-29", "isotropic": -118.2, "principal_values": [-188.0, -83.9, -82.6]}, {"atom": "Au259", "isotope": "Au-197", "isotropic": -53.9, "principal_values": [-72.6, -66.6, -22.4]}, {"atom": "Si91", "isotope": "Si-29", "isotropic": -22.7, "principal_values": [-55.2, -7.4, -5.5]}, {"atom": "Si125", "isotope": "Si-29", "isotropic": -15.2, "principal_values": [-19.8, -13.5, -12.3]}], "localised_orbitals": [{"eV": 0.07, "spin": "down", "filling": 0.0, "share_on_the_near_atoms": 0.63, "largest_shares": {"Si114": 0.19, "Au259": 0.16, "Si91": 0.11, "Si90": 0.04}}, {"eV": 0.33, "spin": "up", "filling": 0.0, "share_on_the_near_atoms": 0.63, "largest_shares": {"Au259": 0.14, "Si91": 0.12, "Si94": 0.11, "Si105": 0.04}}, {"eV": 0.46, "spin": "down", "filling": 0.0, "share_on_the_near_atoms": 0.65, "largest_shares": {"Au259": 0.14, "Si94": 0.12, "Si91": 0.1, "Si114": 0.05}}], "included_correction_for_periodic_images_eV": 0.04}, {"charge": "0", "net_spin_moment_mu_B": 0, "atoms": [{"atom": "Au259", "bonds_angstrom": {"H260": 1.929, "Si94": 2.379, "Si114": 2.403, "Si91": 2.411}, "bond_angles_degrees": [86.6, 97.4, 98.4, 114.8, 129.2, 131.3], "iao_charge": 0.56}, {"atom": "H260", "bonds_angstrom": {"Si111": 1.529, "Au259": 1.929}, "bond_angles_degrees": [120.2], "iao_charge": -0.14}], "new_bonds_angstrom": {"Si91–Au259": 2.41, "Si94–Au259": 2.38, "Si111–H260": 1.53, "Si114–Au259": 2.4, "Au259–H260": 1.93}, "largest_move_of_a_host_atom_angstrom": {"within 5 Å": 0.42, "beyond": 0.42}, "localised_orbitals": [{"eV": 0.9, "spin": "both", "filling": 0.0, "share_on_the_near_atoms": 0.64, "largest_shares": {"Au259": 0.15, "Si94": 0.14, "Si91": 0.1, "Si109": 0.04}}], "included_correction_for_periodic_images_eV": 0.0, "near_atoms_angstrom": {"Au259": [0.62, -0.44, -0.59], "H260": [-0.62, 0.44, 0.59], "Si111": [-0.41, 1.91, 0.96], "Si91": [-1.22, -0.63, -2.14], "Si114": [1.45, -2.06, 0.98], "Si94": [2.25, 0.42, -2.09], "O189": [-0.86, -1.03, 2.82], "Si109": [-2.93, -1.24, -0.6], "Si121": [-0.49, -2.5, 2.19], "Si122": [1.57, 2.48, 2.05], "Si101": [-0.83, 3.49, -0.73], "Si130": [-2.34, 1.79, 2.27], "Si120": [-3.67, 0.62, 0.66], "Si105": [4.03, 1.05, -0.64], "Si81": [-0.67, -2.57, -3.33], "Si104": [1.85, -3.87, -0.45], "O197": [-2.16, 1.02, 3.69], "Si158": [-1.73, -0.49, 4.06], "Si85": [2.95, -1.42, -3.34]}}, {"charge": "−1", "net_spin_moment_mu_B": 1, "atoms": [{"atom": "Au259", "bonds_angstrom": {"H260": 1.918, "Si94": 2.37, "Si114": 2.389, "Si91": 2.394}, "bond_angles_degrees": [86.7, 95.8, 103.0, 115.2, 127.3, 128.4], "iao_charge": 0.55}, {"atom": "H260", "bonds_angstrom": {"Si111": 1.526, "Au259": 1.918}, "bond_angles_degrees": [122.0], "iao_charge": -0.12}], "new_bonds_angstrom": {"Si91–Au259": 2.39, "Si94–Au259": 2.37, "Si111–H260": 1.53, "Si114–Au259": 2.39, "Au259–H260": 1.92}, "largest_move_of_a_host_atom_angstrom": {"within 5 Å": 0.39, "beyond": 0.42}, "hirshfeld_spins": {"Au259": 0.2, "Si94": 0.15, "Si91": 0.11, "Si109": 0.04}, "hyperfine_couplings_MHz": [{"atom": "Si94", "isotope": "Si-29", "isotropic": -137.2, "principal_values": [-182.3, -115.4, -113.9]}, {"atom": "Si91", "isotope": "Si-29", "isotropic": -79.8, "principal_values": [-110.6, -65.3, -63.5]}, {"atom": "Si98", "isotope": "Si-29", "isotropic": -49.4, "principal_values": [-59.5, -44.9, -43.7]}, {"atom": "Si109", "isotope": "Si-29", "isotropic": -41.0, "principal_values": [-47.2, -39.3, -36.5]}], "localised_orbitals": [{"eV": 0.78, "spin": "up", "filling": 1.0, "share_on_the_near_atoms": 0.64, "largest_shares": {"Au259": 0.15, "Si94": 0.14, "Si91": 0.1, "Si109": 0.04}}, {"eV": 1.43, "spin": "down", "filling": 0.0, "share_on_the_near_atoms": 0.64, "largest_shares": {"Au259": 0.15, "Si94": 0.14, "Si91": 0.1, "Si109": 0.04}}], "included_correction_for_periodic_images_eV": 0.07}, {"charge": "−2", "net_spin_moment_mu_B": 0, "atoms": [{"atom": "Au259", "bonds_angstrom": {"H260": 1.711, "Si94": 2.357, "Si91": 2.416, "Si114": 2.424}, "bond_angles_degrees": [88.7, 89.9, 102.9, 107.6, 115.1, 151.7], "iao_charge": 0.69}, {"atom": "H260", "bonds_angstrom": {"Si111": 1.709, "Au259": 1.711}, "bond_angles_degrees": [94.7], "iao_charge": -0.11}], "new_bonds_angstrom": {"Si91–Au259": 2.42, "Si94–Au259": 2.36, "Si111–H260": 1.71, "Si114–Au259": 2.42, "Au259–H260": 1.71}, "largest_move_of_a_host_atom_angstrom": {"within 5 Å": 0.24, "beyond": 0.35}, "localised_orbitals": [{"eV": 0.79, "spin": "both", "filling": 1.0, "share_on_the_near_atoms": 0.62, "largest_shares": {"Si114": 0.2, "Au259": 0.16, "Si91": 0.08, "Si90": 0.04}}, {"eV": 1.19, "spin": "both", "filling": 1.0, "share_on_the_near_atoms": 0.64, "largest_shares": {"Au259": 0.14, "Si91": 0.13, "Si94": 0.09, "Si111": 0.06}}], "included_correction_for_periodic_images_eV": 0.26}], "hydrogen's_vibrations_in_r²SCAN": {"charge": "0", "harmonic_modes_of_its_H_with_all_other_atoms_held_per_cm": [470, 877, 1874], "their_zero_point_energy_eV": {"H": 0.2, "D": 0.141}}, "higher_forms_with_the_passivant": {"charge +1": {"r²SCAN": [{"eV_higher": 0.09, "net_spin_moment_mu_B": 1, "new_bonds_angstrom": {"Si91–Au259": 2.37, "Si94–Au259": 2.44, "Si111–Au259": 2.42, "Si114–H260": 1.56, "Au259–H260": 1.84}}, {"eV_higher": 0.8, "net_spin_moment_mu_B": 1, "new_bonds_angstrom": {"Si91–Au259": 2.43, "Si94–Au259": 2.46, "Si111–Au259": 2.43, "Si114–Au259": 2.42, "O189–H260": 0.99}}]}, "charge 0": {"r²SCAN": [{"eV_higher": 0.13, "net_spin_moment_mu_B": 0, "new_bonds_angstrom": {"Si91–Au259": 2.37, "Si94–Au259": 2.38, "Si111–Au259": 2.36, "Si114–H260": 1.52, "Au259–H260": 1.91}}, {"eV_higher": 0.89, "net_spin_moment_mu_B": 0, "new_bonds_angstrom": {"Si91–Au259": 2.43, "Si94–Au259": 2.43, "Si111–Au259": 2.42, "Si114–Au259": 2.43, "O189–H260": 1.02}}]}, "charge −1": {"r²SCAN": [{"eV_higher": 0.17, "net_spin_moment_mu_B": 1, "new_bonds_angstrom": {"Si91–Au259": 2.36, "Si94–Au259": 2.37, "Si111–Au259": 2.36, "Si114–H260": 1.52, "Au259–H260": 1.9}}, {"eV_higher": 0.97, "net_spin_moment_mu_B": 1, "new_bonds_angstrom": {"Si91–Au259": 2.42, "Si94–Au259": 2.42, "Si111–Au259": 2.41, "Si114–Au259": 2.41, "O189–H260": 1.03}}]}, "charge −2": {"r²SCAN": [{"eV_higher": 0.04, "net_spin_moment_mu_B": 0, "new_bonds_angstrom": {"Si91–Au259": 2.39, "Si94–Au259": 2.41, "Si111–Au259": 2.42, "Si114–Au259": 2.44, "Au259–H260": 1.62}}, {"eV_higher": 0.35, "net_spin_moment_mu_B": 0, "new_bonds_angstrom": {"Si91–Au259": 2.38, "Si94–H260": 1.52, "Si111–Au259": 2.39, "Si114–Au259": 2.36, "Au259–H260": 1.84}}]}}, "charges_tried_and_not_held_with_the_passivant": {"HSE06": {"+2": "a hole lay in the stack's own filled states, wholly or in part"}, "r²SCAN": {"+2": "a hole lay in the stack's own filled states, wholly or in part"}}, "run_times": ["r²SCAN relaxation in our DFT code, 24 runs (258 to 259 atoms): 63 to 439 s each on 16 vCPUs (AMD EPYC, Intel Xeon).", "search of the defect's forms with the learned potential PET-MAD, 6 runs (258 to 259 atoms): 239 to 711 s each on 16 vCPUs (AMD EPYC, Intel Xeon).", "r²SCAN single point with a search for lower states in our DFT code, 4 runs (258 to 259 atoms): 106 to 151 s each on 16 vCPUs (AMD EPYC).", "r²SCAN rough single points on the proposed forms in our DFT code, 16 runs (258 to 259 atoms): 17 to 284 s each on 16 vCPUs (AMD EPYC, AMD EPYC 9755, Intel Xeon, Intel Xeon 6975P-C).", "r²SCAN relaxation in our DFT code, 92 runs (258 to 259 atoms): 12 to 32 s each on one H100.", "relaxations with a learned potential, and not DFT, 22 runs (258 to 259 atoms): 4 to 16 s each on one shared H100.", "r²SCAN single point with a search for lower states in our DFT code, 8 runs (258 to 259 atoms): 14 to 17 s each on one H100.", "HSE06 relaxation in our DFT code, 12 runs (258 to 259 atoms): 16 to 26 s each on one H100.", "HSE06 single point with a search for lower states in our DFT code, 4 runs (258 to 259 atoms): 34 to 40 s each on one H200.", "HSE06 single point with a search for lower states in our DFT code, 9 runs (258 to 259 atoms): 35 to 76 s each on one H100.", "HISS single point with a search for lower states in our DFT code, 8 runs (258 to 259 atoms): 55 to 57 s each on one H100.", "HISS single point with a search for lower states in our DFT code (258 atoms): 60 s on one H200.", "TASK single point with a search for lower states in our DFT code, 8 runs (258 to 259 atoms): 14 to 17 s each on one H100.", "TASK single point with a search for lower states in our DFT code (258 atoms): 103 s on 16 vCPUs (AMD EPYC).", "r²SCAN displacements of hydrogen in our DFT code (259 atoms): 256 s on 16 vCPUs (Intel Xeon 6975P-C).", "r²SCAN relaxation in our DFT code, 2 runs (259 atoms): 13 to 16 s each on one H200.", "HSE06 relaxation in our DFT code, 4 runs (259 atoms): 19 to 38 s each on one H200."]}